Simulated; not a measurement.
{"series": "Ions by the loss of dmae from Si(dmae)X3, in the gas", "what_changes": "the ligand X", "about": "These values are gathered from the members' own records, and the series may have further members that aren't given here. A pair of members is compared in the methods that have both. The methods disagree on it if two put it in opposite orders, each by more than any stated margin, and it's otherwise too close to tell if one is within that margin. Signs are counted likewise. A percentage is null where the mean size is within the margin. Agreement between methods doesn't show that they're right.", "quantities": [{"quantity": "the threshold at 0 K of dissociative attachment, with the electron on what is lost, in eV", "methods_and_checks": ["A threshold is the least energy that an electron has to bring for the parts at rest, with no barrier or resonance calculated, and a negative one means that the step gives out energy. Single points in PySCF, in a triple-zeta basis with diffuse functions (quadruple zeta for CCSD(T)), on ωB97X-D3(BJ) structures, with a shared spin–orbit shift and, unless the value is vertical, zero-point energy. A member may never have been made. Each ion has the lowest form that any start reached. Other isomers weren't searched for, and may lie lower. Thresholds of attachment aren't checked against measurements."], "members": [{"member": "e⁻ + SiH3(dmae) → SiH3 + dmae⁻ (X = H)", "ωB97M-V": 3.02, "PBE0-D3(BJ)": 2.82, "r²SCAN-D4": 2.68, "B2GP-PLYP-D3(BJ)": 2.97, "CCSD(T)": 2.95}, {"member": "e⁻ + SiMe3(dmae) → SiMe3 + dmae⁻ (X = Me)", "ωB97M-V": 3.37, "PBE0-D3(BJ)": 3.1, "r²SCAN-D4": 2.99, "B2GP-PLYP-D3(BJ)": 3.27}, {"member": "e⁻ + SiF3(dmae) → SiF3 + dmae⁻ (X = F)", "ωB97M-V": 3.91, "PBE0-D3(BJ)": 3.66, "r²SCAN-D4": 3.58, "B2GP-PLYP-D3(BJ)": 3.81}, {"member": "e⁻ + SiCl3(dmae) → SiCl3 + dmae⁻ (X = Cl)", "ωB97M-V": 3.39, "PBE0-D3(BJ)": 3.13, "r²SCAN-D4": 3.01, "B2GP-PLYP-D3(BJ)": 3.33}, {"member": "e⁻ + Si(OMe)3(dmae) → Si(OMe)3 + dmae⁻ (X = OMe, methoxo)", "ωB97M-V": 3.68, "PBE0-D3(BJ)": 3.4, "r²SCAN-D4": 3.28, "B2GP-PLYP-D3(BJ)": 3.58}], "agreement": {"margin": 0.05, "all methods": {"on_each_member's_sign": {"agree": 5, "disagree": 0}, "on_each_pair's_order": {"agree": 9, "disagree": 0, "too_close_to_tell": 1}}, "PBE0-D3(BJ) against ωB97M-V": {"on_each_member's_sign": {"agree": 5, "disagree": 0}, "on_each_pair's_order": {"agree": 9, "disagree": 0, "too_close_to_tell": 1}, "mean_difference": -0.252, "mean_absolute_difference_as_percent_of_the_mean_size": 7.3, "mean_absolute_difference_in_changes_between_members_as_percent_of_their_mean_size": 8.6}, "r²SCAN-D4 against ωB97M-V": {"on_each_member's_sign": {"agree": 5, "disagree": 0}, "on_each_pair's_order": {"agree": 9, "disagree": 0, "too_close_to_tell": 1}, "mean_difference": -0.366, "mean_absolute_difference_as_percent_of_the_mean_size": 10.5, "mean_absolute_difference_in_changes_between_members_as_percent_of_their_mean_size": 8.6}, "B2GP-PLYP-D3(BJ) against ωB97M-V": {"on_each_member's_sign": {"agree": 5, "disagree": 0}, "on_each_pair's_order": {"agree": 9, "disagree": 0, "too_close_to_tell": 1}, "mean_difference": -0.082, "mean_absolute_difference_as_percent_of_the_mean_size": 2.4, "mean_absolute_difference_in_changes_between_members_as_percent_of_their_mean_size": 6.7}}}, {"quantity": "the threshold at 0 K of dissociative ionisation, in eV", "methods_and_checks": ["A threshold is the least energy that an electron has to bring for the parts at rest, with no barrier or resonance calculated, and a negative one means that the step gives out energy. Single points in PySCF, in a triple-zeta basis with diffuse functions (quadruple zeta for CCSD(T)), on ωB97X-D3(BJ) structures, with a shared spin–orbit shift and, unless the value is vertical, zero-point energy. A member may never have been made. Each ion has the lowest form that any start reached. Other isomers weren't searched for, and may lie lower. The check that follows covers only the members that are marked as within it. On 16 measured thresholds of dissociative ionisation (of halomethanes, three hydrides and three carbonyls), ωB97M-V is off by a mean of 0.25 eV (2.1%), which passes the limit of 3% that was set beforehand, as do its trends."], "members": [{"member": "e⁻ + SiH3(dmae) → SiH3⁺ + dmae + 2 e⁻ (X = H)", "ωB97M-V": 12.72, "PBE0-D3(BJ)": 12.61, "r²SCAN-D4": 12.52, "B2GP-PLYP-D3(BJ)": 12.8, "CCSD(T)": 12.89}, {"member": "e⁻ + SiMe3(dmae) → SiMe3⁺ + dmae + 2 e⁻ (X = Me)", "ωB97M-V": 11.15, "PBE0-D3(BJ)": 10.9, "r²SCAN-D4": 10.79, "B2GP-PLYP-D3(BJ)": 11.26}, {"member": "e⁻ + SiF3(dmae) → SiF3⁺ + dmae + 2 e⁻ (X = F)", "ωB97M-V": 14.65, "PBE0-D3(BJ)": 14.46, "r²SCAN-D4": 14.33, "B2GP-PLYP-D3(BJ)": 14.73}, {"member": "e⁻ + SiCl3(dmae) → SiCl3⁺ + dmae + 2 e⁻ (X = Cl)", "ωB97M-V": 12.88, "PBE0-D3(BJ)": 12.65, "r²SCAN-D4": 12.49, "B2GP-PLYP-D3(BJ)": 12.98}, {"member": "e⁻ + Si(OMe)3(dmae) → Si(OMe)3⁺ + dmae + 2 e⁻ (X = OMe, methoxo)", "ωB97M-V": 11.36, "PBE0-D3(BJ)": 11.13, "r²SCAN-D4": 11.0, "B2GP-PLYP-D3(BJ)": 11.37}], "agreement": {"margin": 0.05, "all methods": {"on_each_member's_sign": {"agree": 5, "disagree": 0}, "on_each_pair's_order": {"agree": 9, "disagree": 0, "too_close_to_tell": 1}}, "PBE0-D3(BJ) against ωB97M-V": {"on_each_member's_sign": {"agree": 5, "disagree": 0}, "on_each_pair's_order": {"agree": 9, "disagree": 0, "too_close_to_tell": 1}, "mean_difference": -0.202, "mean_absolute_difference_as_percent_of_the_mean_size": 1.6, "mean_absolute_difference_in_changes_between_members_as_percent_of_their_mean_size": 3.8}, "r²SCAN-D4 against ωB97M-V": {"on_each_member's_sign": {"agree": 5, "disagree": 0}, "on_each_pair's_order": {"agree": 9, "disagree": 0, "too_close_to_tell": 1}, "mean_difference": -0.326, "mean_absolute_difference_as_percent_of_the_mean_size": 2.6, "mean_absolute_difference_in_changes_between_members_as_percent_of_their_mean_size": 4.9}, "B2GP-PLYP-D3(BJ) against ωB97M-V": {"on_each_member's_sign": {"agree": 5, "disagree": 0}, "on_each_pair's_order": {"agree": 10, "disagree": 0}, "mean_difference": 0.076, "mean_absolute_difference_as_percent_of_the_mean_size": 0.6, "mean_absolute_difference_in_changes_between_members_as_percent_of_their_mean_size": 2.6}}}, {"quantity": "the threshold at 0 K of dissociative attachment, with the electron on what remains, in eV", "methods_and_checks": ["A threshold is the least energy that an electron has to bring for the parts at rest, with no barrier or resonance calculated, and a negative one means that the step gives out energy. Single points in PySCF, in a triple-zeta basis with diffuse functions (quadruple zeta for CCSD(T)), on ωB97X-D3(BJ) structures, with a shared spin–orbit shift and, unless the value is vertical, zero-point energy. A member may never have been made. Each ion has the lowest form that any start reached. Other isomers weren't searched for, and may lie lower. Thresholds of attachment aren't checked against measurements."], "members": [{"member": "e⁻ + SiH3(dmae) → SiH3⁻ + dmae (X = H)", "ωB97M-V": 3.3, "PBE0-D3(BJ)": 3.07, "r²SCAN-D4": 2.91, "B2GP-PLYP-D3(BJ)": 3.55, "CCSD(T)": 3.42}, {"member": "e⁻ + SiMe3(dmae) → SiMe3⁻ + dmae (X = Me)", "ωB97M-V": 4.18, "PBE0-D3(BJ)": 3.95, "r²SCAN-D4": 3.81, "B2GP-PLYP-D3(BJ)": 4.32}, {"member": "e⁻ + SiF3(dmae) → SiF3⁻ + dmae (X = F)", "ωB97M-V": 3.1, "PBE0-D3(BJ)": 2.94, "r²SCAN-D4": 2.92, "B2GP-PLYP-D3(BJ)": 3.32}, {"member": "e⁻ + SiCl3(dmae) → SiCl3⁻ + dmae (X = Cl)", "ωB97M-V": 2.1, "PBE0-D3(BJ)": 1.91, "r²SCAN-D4": 1.82, "B2GP-PLYP-D3(BJ)": 2.3}, {"member": "e⁻ + Si(OMe)3(dmae) → Si(OMe)3⁻ + dmae (X = OMe, methoxo)", "ωB97M-V": 3.88, "PBE0-D3(BJ)": 3.66, "r²SCAN-D4": 3.56, "B2GP-PLYP-D3(BJ)": 4.1}], "agreement": {"margin": 0.05, "all methods": {"on_each_member's_sign": {"agree": 5, "disagree": 0}, "on_each_pair's_order": {"agree": 9, "disagree": 0, "too_close_to_tell": 1}}, "PBE0-D3(BJ) against ωB97M-V": {"on_each_member's_sign": {"agree": 5, "disagree": 0}, "on_each_pair's_order": {"agree": 10, "disagree": 0}, "mean_difference": -0.206, "mean_absolute_difference_as_percent_of_the_mean_size": 6.2, "mean_absolute_difference_in_changes_between_members_as_percent_of_their_mean_size": 3.6}, "r²SCAN-D4 against ωB97M-V": {"on_each_member's_sign": {"agree": 5, "disagree": 0}, "on_each_pair's_order": {"agree": 9, "disagree": 0, "too_close_to_tell": 1}, "mean_difference": -0.308, "mean_absolute_difference_as_percent_of_the_mean_size": 9.3, "mean_absolute_difference_in_changes_between_members_as_percent_of_their_mean_size": 10.3}, "B2GP-PLYP-D3(BJ) against ωB97M-V": {"on_each_member's_sign": {"agree": 5, "disagree": 0}, "on_each_pair's_order": {"agree": 10, "disagree": 0}, "mean_difference": 0.206, "mean_absolute_difference_as_percent_of_the_mean_size": 6.2, "mean_absolute_difference_in_changes_between_members_as_percent_of_their_mean_size": 4.9}}}]}